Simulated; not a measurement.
{"formula": "BaAg2S2", "space_group": "P-3m1", "property": "point defect", "of": {"defect": "S vacancy"}, "method": {"name": "r²SCAN supercell at one k-point, searched from several starting structures in PBEsol, corrected for its size, and set against HSE06's band edges", "program": "VASP 6.6.1, with our DFT code for the band edges and the permittivity, and pydefect 0.10.1 for the correction", "known_error": "Seven anion vacancies' levels were 0.6 eV from measured ones on average; formation energies were 0.5 eV off for Schottky and Frenkel pairs, nearly all in halides, and a like calculation of neutral oxygen vacancies was 0.8 eV off."}, "notes": ["Charges from +2 to 0 were calculated, in a supercell of 50 atoms whose images lie 10.5 Å apart. There, at one mean-value k-point, away from Γ, VASP relaxed six defect structures with PBEsol, and then, with r²SCAN, the best at each charge that the defect held. A relaxation stops, often at its first step in the second functional, once it is predicted to gain under 4 meV more in the first or 8 meV in the second, and that gain is counted. One that runs out of steps may have up to 50 meV left. The size correction (after Kumagai and Oba) uses a static permittivity of 13.4 to 15.9 by axis.", "Only the nearest neighbours are listed, so longer bonds may be left out.", "The remaining notes are on the crystal's structure and ground state.", "A real form can lie above another if it is made at high pressure or temperature. DFT can also misrank two forms, as r²SCAN puts rutile above anatase, and hcp Co above bcc.", "r²SCAN puts Cu's and Ag's filled d levels too high, so such a compound's gap is typically 0.6 to 1.1 eV too narrow, and can close."], "caution": "Some of these results are doubtful; see the notes after them.", "values": {"host_band_gap_eV": 1.97, "stable_charges": [2, 0], "further_charges_may_be_stable": true, "transition_levels": [{"charges": "+2/0", "above_valence_band_eV": 0.99, "below_conduction_band_eV": 0.98}], "formation_energy_with_fermi_level_at_valence_band_top_eV": {"+2": 0.34, "+1": 1.63, "0": 2.32}, "formation_energy_with_fermi_level_in_mid_gap_eV": 2.31, "growth_for_these_energies": {"favours_the_defect": "most", "chemical_potentials_from_elements_at_0_K_eV": {"S": -0.44}, "in_equilibrium_with": ["the phases into which the crystal would decompose, in its place", "elemental Ag", "solid BaS from the Materials Project", "solid BaAg₈S₅ from the Materials Project"]}, "opposite_growth": {"chemical_potentials_from_elements_at_0_K_eV": {"S": -0.23}, "in_equilibrium_with": ["the phases into which the crystal would decompose, in its place", "solid BaS from the Materials Project", "solid BaAg₈S₅ from the Materials Project", "solid Ba₂Ag₈S₇ from the Materials Project"], "adds_to_formation_energy_eV": 0.22}, "capture_of_a_carrier": {"charge_before": 1, "captures": "electron", "zero_phonon_line_eV": 1.27, "relaxation_energy_eV": 0.63, "mean_phonon_energy_meV": 15, "huang_rhys_factor": 41.7, "classical_barrier_to_nonradiative_capture_eV": 0.16, "emission_peak_if_radiative_eV": 0.64, "emission_width_at_300_K_eV": 0.43}}, "structure": {"cell": {"a": 4.385, "c": 7.241}, "sites": [["Ag", "2d", "1/3", "2/3", 0.3764], ["Ba", "1a", 0, 0, 0], ["S", "2d", "1/3", "2/3", 0.7441]], "relaxed_in": "r²SCAN", "starting_structure": "a measured one from the Crystallography Open Database"}, "ground_state": {"method": "r²SCAN", "program": "our DFT code", "energy_above_hull_meV_per_atom": 26, "magnetic_order": "none"}, "notes_on_the_results": {"notes": ["Aligned by the mean electrostatic potential, HSE06's valence-band top lies 0.47 eV below r²SCAN's, and its conduction-band bottom 0.19 eV above r²SCAN's, whose gap is 1.30 eV with the supercell's settings. Unless it is said below, a deep level stays put while those edges move, so its depth changes by that edge's shift.", "The level (+2/0) takes more than one electron at once (negative U), and there the charge +1 lies 0.30 eV higher.", "At a charge of +2, its 4 nearest Ag (at first 2.67 Å away) move by 0.2 to 0.8 Å outwards, and its 3 nearest Ba (at first 3.14 Å away) move about 0.1 Å outwards. At a charge of 0, one Ag atom nearby moves 1.0 Å towards the site, and then has 1 S at 2.48 Å and 3 Ag at 2.68 to 2.91 Å, while 3 other Ag atoms move 0.7 to 0.9 Å.", "These energies put the crystal 7 meV per atom above its competing phases of other formulas, which is within the functional's error, so it is taken as level with them, which narrows the chemical potentials' range or fixes them.", "At a charge of +1 the defect can capture an electron from the conduction-band bottom, which frees 1.27 eV. The atoms then move, by 9.1 amu^½ Å in mass-weighted distance, and give 0.63 eV to phonons, so the emission peaks at 0.64 eV. Of that relaxation, 0.16 eV is the correction for the cell's size, mostly for the ions' polarisation beyond it. The motion and its forces are only those within the cell. By the forces that set off that motion, the phonons' mean energy is 15 meV, and so the Huang–Rhys factor is 42. That makes the band 0.23 eV wide at half its height in the cold, and 0.43 eV at 300 K. The two states' parabolas cross 0.16 eV up, which is the classical barrier to capture without light. Any error in HSE06's gap passes into these energies. This capture is at the level (+1/0), 0.69 eV above the valence-band top and 1.27 eV below the conduction-band bottom. That isn't among the levels above, since the state at a charge of +1 misses being stable by 0.30 eV where it comes nearest. In that state, with one unpaired electron and 70% of the atoms' spin on three Ag and three S, one Ag atom nearby moves 1.1 Å, and then has 2 S at 2.49 to 2.54 Å and 3 Ag at 2.74 to 2.93 Å, while 3 other Ag atoms move 0.6 to 0.8 Å. Stiff modes rule the phonons' mean energy, so the Huang–Rhys factor is a lower bound. In our tests in GaN, this method's emission peaks were 0.15 to 0.9 eV too low.", "No run was made at a negative charge, since the search stops where PBEsol shows no level of the defect's own for more electrons, so such a state isn't ruled out.", "The remaining notes are on the crystal's structure and ground state.", "The crystal lies 26 meV per atom above another structure of this formula, one from our own calculations in space group R-3."]}, "run_times": {"this_property": ["Our DFT code, r²SCAN single point (5 atoms, 108 k-points): 7 s on 4 vCPUs (Intel Xeon).", "Our DFT code, HSE06 single point (5 atoms, 144 k-points): 25 s on 16 vCPUs (Intel Xeon).", "Our DFT code, r²SCAN single point with band energies (5 atoms, 196 k-points, bands at 4 k-points): 9 s on 4 vCPUs (Intel Xeon).", "Our DFT code, r²SCAN DFPT Γ-point phonons, permittivity and Born charges with their ground state (5 atoms, 240 k-points, further k-points of its own for the field's response): 23 s on 16 vCPUs (AMD EPYC).", "pydefect, finite-size charge corrections, 7 runs: 2 to 4 s each on 4 vCPUs (AMD EPYC), summing to 26 s.", "Its runs, timed or not, include those on the perfect crystal, and any on an element, but not those behind its hull of competing phases."]}}